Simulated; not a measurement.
{"reaction": "[NbO(OH)₃(H₂O)₂] + Br⁻ + H⁺ ⇌ [NbOBr(OH)₂(H₂O)₂] + H₂O", "what": "Exchange of hydroxide, oxide or water for Br⁻, and a proton, to give Nb(V) with 1 × bromide, at a net charge of 0", "ligand": {"name": "bromide", "as_a_neutral_molecule": "HBr", "SMILES_without_its_movable_protons,_and_with_its_donors_numbered": "[Br-:1]"}, "about": "An equilibrium in water at 25 °C and infinite dilution, of the sort that decides what wet etches, cleans and polishes dissolve and keep in solution. A complex here has one central atom, and is given in its lowest form found, with whatever number of bound waters that has. Ions and ligands are crossed to fill series, so many of these species would really precipitate, polymerise or react further, or form too slowly to be seen, and none of that is considered.", "series": ["Exchange of hydroxide, oxide or water for Br⁻, and a proton, to give M(V) with 1 × bromide, at a net charge of 0", "Exchange of hydroxide, oxide or water for L, with a charge of −1, and a proton, to give Nb(V) with 1 × L, at a net charge of 0", "Exchange of hydroxide, oxide or water for Br⁻, and a proton, to give Nb(V) with n × bromide, at a net charge of 0", "Exchange of hydroxide, oxide or water for Br⁻, and a proton, to give Nb(V) with 1 × bromide, at a net charge of q"], "method": {"solvent": "There are two models of the water, both inside a continuum. The fuller one gives each solute 12 explicit outer waters, beyond any that are bound to its centre. The other has no outer waters. The continuum has no hydrogen bonds, and hydrates small or highly charged ions too weakly, so without outer waters a reaction that neutralises charge is often too favourable by many powers of ten.", "structures": "The learned potential OrbMol-v2, with a cheap continuum and corrections from DFT, searched the number of bound waters, the donors, the protons' places, the shape and the conformation. The lowest forms were then relaxed in B3LYP-D4 by PySCF, in C-PCM water with SMD's radii, with def2-SVP on H to F, def2-TZVP on heavier atoms (less the main groups' f functions), and diffuse functions on N, chalcogens and halogens. They were ranked by their free energy in ωB97M-V, the main method, less 8 kJ/mol for each bound water, which is our estimate of its gain from outer waters. The lowest was given outer waters, as were any close second and any likely form with one or two more bound waters, which may last only among outer ones. The lowest of those was then taken, by that method and the potential's vibrations, or by DFT's own where those were in doubt. It's used in every method. The model with no outer waters uses the form from which that cluster was begun, which needn't be its own lowest. Except under its clusters, a species is described below as it is with no outer waters.", "outer_waters": "The learned potential searched about 250 arrangements of the outer waters on that form, and B3LYP-D4 relaxed the whole of the likeliest cluster in which the solute keeps its protons and ligands. Its vibrations are from one-sided differences of DFT's forces, less the potential's estimate of their anharmonic error. A solute X has the chemical potential of X(H₂O)₁₂, less that of (H₂O)₁₂ at a twelfth of the liquid's concentration. One minimum so stands for the liquid's many arrangements. Bound waters may come off as it relaxes, which leaves more than 12 outer ones, and those further ones are subtracted at water's own chemical potential. The solute's conformation isn't searched again among the waters, so it may keep an inner hydrogen bond that they would really open. A free ligand, or an ion with only water's ligands, usually has the mean of two or three independent searches. Any CCSD(T) value with outer waters is ωB97M-V's, plus what CCSD(T) changes in the reaction without them, in which each proton is for this counted as H₃O⁺ less H₂O. There is none if a species has another form among the waters.", "free_energies": "All methods share the terms for nuclear motion: a rigid rotor with B3LYP-D4's unscaled harmonic vibrations, from differences of its forces, with Grimme's free-rotor entropy for modes under about 100 cm⁻¹. Small imaginary wavenumbers, which waters' nearly free turns often give, count as real. The terms include the spin's multiplicity and the symmetry number, which for a complex and its clusters is that of its donors on the nearest ideal polyhedron, halved if it's chiral and its ligand isn't. A linear complex has the whole molecule's, if that is larger. Other forms, conformers and orbital degeneracy aren't counted. Solutes are at 1 mol/L, and water is the pure liquid.", "stand_ins": "So it searched again, with a closed-shell element standing in for the centre, for the outer waters of [NbO(OH)₃(H₂O)₂], and for the outer waters of [NbOBr(OH)₂(H₂O)₂]. DFT relaxed both results with the real element, and the second was taken if it was clearly lower or a new form.", "energies": "Final energies are single points by PySCF, in the def2-TZVPD basis with density fitting, in SMD's continuum of water at 25 °C, with SMD18's radii for Br and I and at least 2 Å for each metal. Elements past Kr have def2's scalar-relativistic core potentials, and there is no other relativity, no spin–orbit coupling and no counterpoise correction. The second continuum is C-PCM, with 1.2 times the van der Waals radii (1.32 Å for H, and at least 2.4 Å for metals) and no surface tensions. The values in a vacuum are on the same structures. There most ions with two or more negative charges don't bind their last electrons, which only the basis holds in. CCSD(T) is a composite estimate of its basis limit in a vacuum, with ωB97M-V's solvation energy added: Hartree–Fock in quadruple zeta, MP2's correlation extrapolated from triple and quadruple zeta (both by PySCF), and Psi4's DLPNO-CCSD(T) less its local MP2 in triple zeta, with its normal cut-offs, but for a tight one on pairs and looser ones on triples. The bases are jun-cc-pV(n+d)Z for H, B to F and Al to Cl, cc-pwCVnZ for the d block, and aug-cc-pwCVnZ less its highest diffuse shell for the heavier p block, with core potentials from Cu on. The d block's outer cores and the heavier p block's d shells are correlated, and other cores are frozen. On 14 small reactions of ours, the local approximation was 0.014 eV (0.6% of their mean size) from canonical CCSD(T) on average, and at most 0.04 eV (3%), and bound every complex a little too weakly. The local approximation can err more for a metal's oxo ions than for other species. On seven such reactions it was within 0.04 eV of canonical CCSD(T) for four, and off by 1.0, 2.2 and 2.3 powers of ten for the rest, the last being for HMnO₄'s pKa with no outer waters, which it puts at −2.0 against the canonical −4.3 (about 50% off).", "water": "With outer waters, a water molecule's chemical potential is the step from (H₂O)₁₂ to (H₂O)₁₃, by the means of about 16 searches of each. Without them, it's that of one molecule in the continuum, at 55.34 mol/L.", "protons": "With outer waters, the proton's chemical potential is calculated, as the step from (H₂O)₁₂ to H⁺(H₂O)₁₂. Without them it isn't calculated: its hydration free energy is −1112.5 kJ/mol, which Tissandier and colleagues derived from measurements (as given by Kelly, Cramer and Truhlar, J. Phys. Chem. B 111, 408).", "properties": "Charges, spins and Wiberg's bond orders are of ωB97M-V's orbitals in SMD, in intrinsic atomic orbitals that are built on the free atoms' Hartree–Fock orbitals. The frontier levels are that calculation's too, where the lowest empty one is often a diffuse state, and the dipole is about the centre of mass.", "tests": "Of 464 species that were searched again with twice the starts, 13 came out over 14 kJ/mol lower with outer waters, which is 2.5 powers of ten in a constant, and 13 as much higher. The largest fall was 25 kJ/mol. Of 925 searches of outer waters on ions that had several, 1 ended over 25 kJ/mol above their middle one, or the lower of two. Such a stray is left out, but wouldn't be noticed in a complex with a ligand, which nearly always has only one. In 189 reactions with no outer waters, ωB97M-V/def2-QZVPPD was 2.9 kJ/mol from the main method on average (4.2% of their free energies' mean size). In 189 reactions with no outer waters, ωB97M-V by Psi4 was 0.9 kJ/mol from the main method on average (1.3% of their free energies' mean size).", "runs": "The runs below include those on rival forms, whose warnings needn't apply to the forms that are used."}, "results": [{"model": "with 12 outer waters", "equation": "[NbO(OH)₃(H₂O)₂] + Br⁻ + H⁺ ⇌ [NbOBr(OH)₂(H₂O)₂] + H₂O", "known_error": "We found too few measured constants of this sort to check it. As a rough guide, this is the check of our binding constants. Against 553 binding constants that were measured, or follow from measured constants, ωB97M-V's values with 12 outer waters were 2.5 powers of ten off on average (50% of their mean size), with a mean error of +1.8.", "scatter": "Independent searches of one solute's outer waters scatter by about 6 kJ/mol, which here is a standard deviation of about 1.4 in the value.", "log₁₀ K of exchange": {"ωB97M-V": -0.7, "PBE0-D3(BJ)": -1.0, "r²SCAN-D4": -2.7, "CCSD(T)": 1.3}, "agreement": "The 4 methods differ in sign, and span 4.0. They share the structures and the model of the water, whose errors aren't in that spread."}, {"model": "with no outer waters", "equation": "[NbO(OH)₃(H₂O)₂] + Br⁻ + H⁺ ⇌ [NbOBr(OH)₂(H₂O)₂] + H₂O", "known_error": "We found too few measured constants of this sort to check it. As a rough guide, this is the check of our binding constants. Against 553 binding constants that were measured, or follow from measured constants, ωB97M-V's values with no outer waters were 9.3 powers of ten off on average (185% of their mean size), with a mean error of +9.3.", "log₁₀ K of exchange": {"ωB97M-V": 2.8, "PBE0-D3(BJ)": 6.2, "r²SCAN-D4": 4.4, "LC-ωPBE-D3(BJ)": 6.2, "CCSD(T)": 6.4}, "agreement": "The 5 methods agree in sign, and span 3.6, or 129% of ωB97M-V's value. They share the structures and the model of the water, whose errors aren't in that spread.", "in_another_continuum": {"ωB97M-V in C-PCM": -0.1}}], "free_energy's_parts_kJ_per_mol": {"ωB97M-V energy in a vacuum": -1432.1, "ωB97M-V SMD solvation": 260.7, "the protons' cited hydration": 1112.5, "B3LYP-D4 nuclear motion, with spin and symmetry": 42.9, "total with no outer waters": -15.9, "ωB97M-V change to the model with outer waters": 19.6, "total with 12 outer waters": 3.7}, "species": [{"species": "[NbO(OH)₃(H₂O)₂]", "spin": "singlet", "coordination_number": 6, "shape": "distorted octahedral", "opposite_each_other": ["H₂O and O", "H₂O and OH"], "bonds_to_the_centre": [{"donor": "O", "B3LYP-D4_lengths_Å": [1.738], "ωB97M-V_bond_orders": [1.81]}, {"donor": "OH", "B3LYP-D4_lengths_Å": [1.953, 1.971, 1.981], "ωB97M-V_bond_orders": [0.82, 0.78, 0.74]}, {"donor": "H₂O", "B3LYP-D4_lengths_Å": [2.306, 2.452], "ωB97M-V_bond_orders": [0.26, 0.17]}], "ωB97M-V_charges_e": {"Nb": 1.81, "OH, on average": -0.46, "O": -0.71, "H₂O, on average": 0.14}, "most_positive_proton": {"on": "O", "ωB97M-V_charge_e": 0.436, "B3LYP-D4_bond_length_Å": 0.971}, "ωB97M-V_levels_eV": {"highest filled": -10.739, "lowest empty": 0.61}, "ωB97M-V_dipole_D": 14.26, "ωB97M-V_SMD_solvation_energy_kJ_per_mol": -180.0, "CCSD_T1_diagnostic": 0.0206, "B3LYP-D4_zero_point_energy_kJ_per_mol": 235.9, "symmetry_number": 1, "searched": {"relaxations by the learned potential": 264, "constitutions ranked by DFT": 18, "forms that DFT began to relax": 6}, "other_forms": [{"form": "[NbO(OH)₃(H₂O)]", "spin": "singlet", "shape": "trigonal bipyramidal", "donors": {"O": 1, "OH": 3, "H₂O": 1}, "free_energy_above_it_with_no_outer_waters_kJ_per_mol": {"ωB97M-V": -0.7, "PBE0-D3(BJ)": -6.0, "r²SCAN-D4": 1.4, "LC-ωPBE-D3(BJ)": -3.2}}, {"form": "[NbO(OH)₃]", "spin": "singlet", "shape": "tetrahedral", "donors": {"OH": 3, "O": 1}, "free_energy_above_it_with_no_outer_waters_kJ_per_mol": {"ωB97M-V": -1.9, "PBE0-D3(BJ)": -12.2, "r²SCAN-D4": 1.2, "LC-ωPBE-D3(BJ)": -9.0}}], "forms_compared_with_outer_waters": {"about": "Each is from its own search, and as DFT left it. Their free energies are by ωB97M-V and the learned potential's vibrations, and are unsure by about 10 kJ/mol. ", "forms": [{"form": "[NbO(OH)₃(H₂O)₂]", "spin": "singlet", "shape": "octahedral", "donors": {"OH": 3, "O": 1, "H₂O": 2}, "free_energy_kJ_per_mol": 0}, {"form": "[NbO(OH)₃(H₂O)]", "spin": "singlet", "shape": "trigonal bipyramidal", "donors": {"OH": 3, "O": 1, "H₂O": 1}, "free_energy_kJ_per_mol": 29}]}, "its_clusters_with_outer_waters": [{"hydrogen_bonds_given_to_the_outer_waters": 7, "hydrogen_bonds_taken_from_them": 5, "ωB97M-V_charge_on_them_e": 0.13, "B3LYP-D4_bonds_to_the_centre_Å": {"O": [1.759], "OH": [1.932, 1.984, 1.989], "H₂O": [2.206, 2.498]}, "ωB97M-V_chemical_potential_less_that_with_no_outer_waters_kJ_per_mol": -8.4}, {"hydrogen_bonds_given_to_the_outer_waters": 7, "hydrogen_bonds_taken_from_them": 6, "ωB97M-V_charge_on_them_e": 0.07, "B3LYP-D4_bonds_to_the_centre_Å": {"O": [1.76], "OH": [1.939, 1.961, 2.013], "H₂O": [2.227, 2.421]}, "ωB97M-V_chemical_potential_less_that_with_no_outer_waters_kJ_per_mol": 0.2}]}, {"species": "Br⁻", "spin": "singlet", "ωB97M-V_most_negative_donor's_charge_e": -1.0, "ωB97M-V_levels_eV": {"highest filled": -8.432, "lowest empty": 1.622}, "ωB97M-V_dipole_D": 0.0, "ωB97M-V_SMD_solvation_energy_kJ_per_mol": -253.0, "CCSD_T1_diagnostic": 0.0053, "B3LYP-D4_zero_point_energy_kJ_per_mol": 0.0, "symmetry_number": 1, "its_clusters_with_outer_waters": [{"hydrogen_bonds_given_to_the_outer_waters": 0, "hydrogen_bonds_taken_from_them": 4, "ωB97M-V_charge_on_them_e": -0.25, "ωB97M-V_chemical_potential_less_that_with_no_outer_waters_kJ_per_mol": -22.8}, {"hydrogen_bonds_given_to_the_outer_waters": 0, "hydrogen_bonds_taken_from_them": 5, "ωB97M-V_charge_on_them_e": -0.27, "ωB97M-V_chemical_potential_less_that_with_no_outer_waters_kJ_per_mol": -19.4}, {"hydrogen_bonds_given_to_the_outer_waters": 0, "hydrogen_bonds_taken_from_them": 4, "ωB97M-V_charge_on_them_e": -0.24, "ωB97M-V_chemical_potential_less_that_with_no_outer_waters_kJ_per_mol": -23.0}]}, {"species": "[NbOBr(OH)₂(H₂O)₂]", "spin": "singlet", "coordination_number": 6, "shape": "distorted octahedral", "opposite_each_other": ["Br and OH", "H₂O and O", "H₂O and OH"], "bonds_to_the_centre": [{"donor": "Br", "B3LYP-D4_lengths_Å": [2.672], "ωB97M-V_bond_orders": [0.57]}, {"donor": "O", "B3LYP-D4_lengths_Å": [1.724], "ωB97M-V_bond_orders": [1.89]}, {"donor": "OH", "B3LYP-D4_lengths_Å": [1.925, 1.939], "ωB97M-V_bond_orders": [0.92, 0.84]}, {"donor": "H₂O", "B3LYP-D4_lengths_Å": [2.281, 2.427], "ωB97M-V_bond_orders": [0.28, 0.18]}], "ωB97M-V_charges_e": {"Nb": 1.7, "Br": -0.57, "H₂O, on average": 0.14, "OH, on average": -0.39, "O": -0.64}, "most_positive_proton": {"on": "O", "ωB97M-V_charge_e": 0.443, "B3LYP-D4_bond_length_Å": 0.972}, "ωB97M-V_levels_eV": {"highest filled": -9.89, "lowest empty": 0.433}, "ωB97M-V_dipole_D": 12.66, "ωB97M-V_SMD_solvation_energy_kJ_per_mol": -141.5, "CCSD_T1_diagnostic": 0.019, "B3LYP-D4_zero_point_energy_kJ_per_mol": 204.9, "symmetry_number": 0.5, "searched": {"relaxations by the learned potential": 132, "constitutions ranked by DFT": 10, "forms that DFT began to relax": 6}, "other_forms": [{"form": "[NbOBr(OH)₂(H₂O)]", "spin": "singlet", "shape": "trigonal bipyramidal", "donors": {"Br": 1, "O": 1, "OH": 2, "H₂O": 1}, "free_energy_above_it_with_no_outer_waters_kJ_per_mol": {"ωB97M-V": 16.1, "PBE0-D3(BJ)": 8.9, "r²SCAN-D4": 14.4, "LC-ωPBE-D3(BJ)": 13.0}}], "B3LYP-D4_harmonic_wavenumbers_cm⁻¹": "95 97 115 133 144 156 157 164 183 211 231 241 249 304 314 316 386 396 504 570 601 609 648 673 944 1566 1574 3733 3750 3772 3788 3811 3827", "B3LYP-D4_atoms_Å": "Nb 0.000 0.000 0.000; Br 2.346 1.082 -0.681; O 1.357 -0.729 1.682; O -0.802 0.375 -1.710; O -0.626 1.324 0.911; O -1.046 -1.513 0.614; O 1.046 -1.867 -1.144; H 2.317 -0.584 1.644; H 1.224 -1.649 1.969; H -0.665 -0.230 -2.457; H -1.715 -1.379 1.304; H 0.872 -2.748 -0.773; H 1.995 -1.850 -1.347", "its_clusters_with_outer_waters": [{"hydrogen_bonds_given_to_the_outer_waters": 6, "hydrogen_bonds_taken_from_them": 4, "ωB97M-V_charge_on_them_e": 0.26, "B3LYP-D4_bonds_to_the_centre_Å": {"Br": [2.733], "O": [1.741], "OH": [1.912, 1.941], "H₂O": [2.169, 2.448]}, "ωB97M-V_chemical_potential_less_that_with_no_outer_waters_kJ_per_mol": -8.2}], "the_first_cluster's_B3LYP-D4_atoms_Å": "Nb 0.000 0.000 0.000; Br 2.116 1.084 -1.349; O 1.587 -0.507 1.389; O -1.073 0.090 -1.580; O -0.410 1.490 0.800; O -1.003 -1.305 1.029; O 0.942 -2.015 -1.023; H 2.448 -0.040 1.533; H 1.712 -1.445 1.716; H -0.973 -0.553 -2.326; H -1.136 -1.144 2.006; H 0.654 -2.811 -0.520; H 1.936 -2.057 -1.054; O 1.115 -1.901 4.687; H 1.163 -2.274 5.598; H 1.617 -1.053 4.695; O -0.092 -3.818 0.783; H -0.724 -4.543 0.670; H -0.621 -2.993 0.937; O 1.133 -3.024 7.204; H 0.812 -2.420 7.893; H 2.012 -3.298 7.511; O 3.647 -1.932 -1.126; H 3.634 -0.962 -1.226; H 4.011 -2.085 -0.222; O 1.981 -2.946 2.365; H 1.274 -3.460 1.917; H 1.658 -2.728 3.276; O 4.007 0.306 2.164; H 4.384 -0.584 1.957; H 4.570 0.958 1.722; O -0.099 1.667 3.596; H -0.120 1.705 2.615; H 0.805 1.359 3.828; O -1.219 -0.849 3.680; H -0.449 -1.331 4.069; H -0.922 0.096 3.704; O 2.375 0.563 4.395; H 3.047 0.523 3.677; H 2.819 0.984 5.147; O 4.475 -2.299 1.496; H 5.193 -2.894 1.759; H 3.644 -2.676 1.875; O -0.475 -1.898 -3.381; H 0.064 -1.597 -4.128; H 0.167 -2.087 -2.658; O -3.395 -1.262 5.324; H -2.609 -1.088 4.751; H -3.303 -0.640 6.060"}], "run_times": ["a search by a learned potential (OrbMol-v2, with a cheap continuum), with single points by B3LYP-D4 in C-PCM water in PySCF, 2 runs (3 to 17 atoms): 18 to 141 s each on 8 vCPUs (AMD EPYC).", "relaxation of the likeliest forms by B3LYP-D4 in C-PCM water, in PySCF, 2 runs (13 to 14 atoms): 191 to 211 s each on 8 vCPUs (AMD EPYC).", "a search by a learned potential (OrbMol-v2, with a cheap continuum), with single points and forces by B3LYP-D4 in C-PCM water in PySCF, 2 runs (16 to 17 atoms): 160 to 185 s each on 8 vCPUs (AMD EPYC, Intel Xeon).", "relaxation of the likeliest forms by B3LYP-D4 in C-PCM water, in PySCF (3 atoms): 17 s on 4 vCPUs (AMD EPYC).", "vibrations by B3LYP-D4 in C-PCM water, in PySCF, 4 runs (3 to 11 atoms): 5 to 308 s each on 4 vCPUs (AMD EPYC).", "def2-TZVPD single points in PySCF, in four functionals in SMD water, and in ωB97M-V also in C-PCM and a vacuum, 10 runs (1 to 14 atoms): 11 to 434 s each on 4 vCPUs (AMD EPYC, Intel Xeon).", "vibrations by B3LYP-D4 in C-PCM water, in PySCF, 2 runs (13 to 14 atoms): 187 to 190 s each on 16 vCPUs (AMD EPYC).", "a search for forms with more bound waters by a learned potential (OrbMol-v2, with a cheap continuum), with single points by B3LYP-D4 in C-PCM water in PySCF, 2 runs (16 to 17 atoms): 50 to 56 s each on 8 vCPUs (AMD EPYC).", "a search of outer waters by a learned potential (OrbMol-v2, with a cheap continuum), 8 runs (37 to 50 atoms): 322 to 1,132 s each on 32 vCPUs (AMD EPYC, Intel Xeon).", "relaxation with outer waters by B3LYP-D4 in C-PCM water, in PySCF, 13 runs (37 to 50 atoms): 309 to 1,544 s each on 16 vCPUs (AMD EPYC, Intel Xeon).", "a search of outer waters by a learned potential (OrbMol-v2, with a cheap continuum), with a closed-shell stand-in for the centre, 5 runs (44 to 50 atoms): 892 to 1,467 s each on 32 vCPUs (AMD EPYC, Intel Xeon).", "def2-TZVPD single points in PySCF, in three functionals in SMD water, 5 runs (44 to 50 atoms): 698 to 1,255 s each on 16 vCPUs (AMD EPYC, Intel Xeon).", "vibrations with outer waters by B3LYP-D4 in C-PCM water, in PySCF, 9 runs (37 to 50 atoms): 790 to 1,800 s each on 32 vCPUs (AMD EPYC, Intel Xeon).", "single point by B3LYP-D4 in C-PCM water, in PySCF (1 atoms): 13 s on 4 vCPUs (AMD EPYC).", "def2-TZVPD single points in PySCF, in three functionals in SMD water, 3 runs (37 atoms): 606 to 923 s each on 8 vCPUs (AMD EPYC)."]}